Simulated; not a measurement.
{"formula": "Pb2TiO(AsO4)2", "space_group": "P2_1/c", "property": "refractive index and optical absorption", "method": {"name": "r²SCAN by independent particles, moved to HSE06's gap, without excitons, local fields, phonons or spin–orbit coupling", "program": "dft", "known_error": "In our tests on 54 crystals with direct gaps over 1.2 eV, it missed the refractive index measured below the gap by 3% on average, while Abbe numbers were about a quarter too high, and absorption near the edge was often only half the measured."}, "notes": ["If p, d or f levels of Pb form a band edge, spin–orbit coupling mixes them, which can brighten a weak or forbidden transition, though not one that parity forbids, and can shrink the spread between polarisations.", "The onsets share the error of HSE06's gap. In our tests on 25 oxides of early transition metals to which it gave 2 to 4 eV, HSE06 missed the measured gap, mostly an edge of absorption, by 0.4 eV on average, and was usually too wide.", "Coordinates of k are in the reciprocal axes of the conventional cell.", "The remaining notes are on the crystal's structure and ground state.", "The gap in r²SCAN is typically 20 to 30% too narrow, by our tests."], "structure": {"cell": {"a": 6.849, "b": 16.609, "c": 7.274, "beta": 113.54}, "sites": [["Pb", "4e", 0.2227, 0.0593, 0.4521], ["Pb", "4e", 0.2652, 0.6229, 0.5637], ["Ti", "4e", 0.2392, 0.2447, 0.7147], ["As", "4e", 0.235, 0.0776, 0.9812], ["As", "4e", 0.2614, 0.6623, 0.0332], ["O", "4e", 0.0091, 0.0379, 0.8191], ["O", "4e", 0.064, 0.7164, 0.851], ["O", "4e", 0.1574, 0.6038, 0.1588], ["O", "4e", 0.1698, 0.1408, 0.1374], ["O", "4e", 0.2362, 0.2135, 0.4835], ["O", "4e", 0.3406, 0.1357, 0.849], ["O", "4e", 0.3891, 0.6046, 0.9248], ["O", "4e", 0.4046, 0.0132, 0.1407], ["O", "4e", 0.4408, 0.7303, 0.1842]], "relaxed_in": "r²SCAN", "starting_structure": "a calculated one from the Materials Project"}, "values": {"refractive_index_at_long_wavelengths": 2.09, "electronic_permittivity": 4.36, "refractive_index_at_589_nm": 2.15, "refractive_index_at_589_nm_by_polarisation": {"along b": 2.13, "at 9° from a": 2.14, "nearly perpendicular to the ab plane": 2.18}, "birefringence_at_long_wavelengths": 0.047, "birefringence_at_589_nm": 0.054, "abbe_number": 24, "onset_of_direct_absorption_at_1_per_μm_eV": 4.06, "onset_above_band_gap_eV": 0.15, "onset_of_direct_absorption_at_10_per_μm_eV": 4.57, "direct_absorption_at_589_nm_per_μm": 0, "efficiency_of_an_ideal_solar_cell_0.5_μm_thick_by_direct_absorption_percent": 0.0}, "ground_state": {"method": "r²SCAN", "program": "dft", "energy_above_hull_meV_per_atom": 0, "magnetic_order": "none"}, "notes_on_the_results": {"notes": ["Every transition is moved up by 0.99 eV, which makes the least direct gap 3.93 eV, as in HSE06. The band gap in HSE06 is 3.91 eV, and without phonons nothing is absorbed between the two.", "The transition across r²SCAN's least direct gap, at a point near k = (0.09, 0, −0.03), is weak: its Kane energy 2|p|²/m is 0.03 eV, as a mean over polarisations. The first transition at that point whose mean Kane energy is 1 eV or more lies 0.88 eV higher.", "Some polarisation reaches 1 per μm at 3.98 eV, and at 4.23 eV all of them do, a spread of 0.25 eV. The first polarisation lies along b and the last at 12° from c, 90° apart.", "Up to 11 eV, the mean ε₂, smoothed by 0.1 eV, has a peak of 5.7 at 7.7 eV."]}, "run_times": {"this_property": ["HSE06 single point with band energies (56 atoms, 12 k-points, bands at 8 k-points): 94 s on 32 vCPUs (Intel Xeon).", "r²SCAN single point with independent-particle optics (56 atoms, 24 k-points, 12-point k-mesh for the optics, 431 bands, k·p interpolation between the k-points): 70 s on 16 vCPUs (AMD EPYC).", "r²SCAN single point with independent-particle optics (56 atoms, 24 k-points, 1 k-point for the optics, 106 empty bands): 37 s on 16 vCPUs (AMD EPYC).", "Together these used 79 vCPU-minutes."]}}